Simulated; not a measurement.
{"formula": "Cs2K3TlBr6", "space_group": "C2/m", "property": "refractive index and optical absorption", "method": {"name": "r²SCAN+rVV10 by independent particles, moved to HSE06's gap, without excitons, local fields, phonons or spin–orbit coupling", "program": "dft", "known_error": "In our tests on 54 crystals with direct gaps over 1.2 eV, it missed the refractive index measured below the gap by 3% on average, while Abbe numbers were about a quarter too high, and absorption near the edge was often only half the measured."}, "notes": ["If p, d or f levels of Tl form a band edge, spin–orbit coupling mixes them, which can shrink the spread between polarisations.", "The onsets share the error of HSE06's gap. In our tests on ten halides of Tl or Pb, HSE06 without spin–orbit coupling missed the measured gap by 0.3 eV on average, either way.", "In our tests on five halides of Tl or Pb, HSE06's gap with the coupling was 0.4 to 1.0 eV narrower than the measured one.", "Coordinates of k are in the reciprocal axes of the conventional cell.", "The remaining notes are on the crystal's structure and ground state.", "Without spin–orbit coupling, the gap in r²SCAN+rVV10 of a halide of Tl or Pb is typically about 10% too narrow.", "With spin–orbit coupling a gap in r²SCAN+rVV10 is usually too narrow, so it needn't be nearer the real one than the gap without."], "caution": "Some of these results are doubtful; see the notes after them.", "structure": {"cell": {"a": 20.991, "b": 4.751, "c": 9.673, "beta": 104.55}, "sites": [["Cs", "4i", 0.3346, 0, 0.1688], ["K", "2a", 0, 0, 0], ["K", "4i", 0.3328, 0, 0.6635], ["Tl", "2c", 0, 0, 0.5], ["Br", "4i", 0.1599, 0, 0.1011], ["Br", "4i", 0.1668, 0, 0.5639], ["Br", "4i", 0.4931, 0, 0.7474]], "relaxed_in": "r²SCAN+rVV10", "starting_structure": "a calculated one from the Alexandria database"}, "values": {"refractive_index_at_long_wavelengths": 1.71, "electronic_permittivity": 2.93, "refractive_index_at_589_nm": 1.75, "refractive_index_at_589_nm_by_polarisation": {"at 47° from c": 1.74, "along b": 1.74, "at 33° from a": 1.76}, "birefringence_at_long_wavelengths": 0.013, "birefringence_at_589_nm": 0.016, "abbe_number": 28, "onset_of_direct_absorption_at_1_per_μm_eV": 4.84, "onset_above_band_gap_eV": 0.08, "onset_of_direct_absorption_at_10_per_μm_eV": 5.23, "direct_absorption_at_589_nm_per_μm": 0, "efficiency_of_an_ideal_solar_cell_0.5_μm_thick_by_direct_absorption_percent": 0.0}, "ground_state": {"method": "r²SCAN+rVV10", "program": "dft", "energy_above_hull_meV_per_atom": 32, "magnetic_order": "none"}, "notes_on_the_results": {"notes": ["Every transition is moved up by 0.55 eV, which makes the least direct gap 4.84 eV, as in HSE06. The band gap in HSE06 is 4.76 eV, and without phonons nothing is absorbed between the two.", "The transition across r²SCAN+rVV10's least direct gap, at the zone-boundary point k = (0, 0, 0.5), is allowed: its Kane energy 2|p|²/m is 1.42 eV, as a mean over polarisations.", "Some polarisation reaches 1 per μm at 4.84 eV, and at 5.17 eV all of them do, a spread of 0.33 eV. The first polarisation lies nearly perpendicular to the ab plane and the last along b, 90° apart.", "Up to 12 eV, the mean ε₂, smoothed by 0.1 eV, has peaks of 3.7 at 6.1 eV and 3.5 at 9.8 eV.", "Spin–orbit coupling, which is left out, narrows the least direct gap by 0.36 eV, and may move the onsets by as much."]}, "run_times": {"this_property": ["HSE06 single point with band energies (12 atoms, 15 k-points, bands at 6 k-points): 19 s on 16 vCPUs (Intel Xeon).", "r²SCAN+rVV10 single point with independent-particle optics (12 atoms, 36 k-points, 129 bands, k·p interpolation between the k-points): 51 s on 4 vCPUs (Intel Xeon).", "r²SCAN+rVV10 single point with independent-particle optics (12 atoms, 36 k-points, 1 k-point for the optics, 36 empty bands): 36 s on 4 vCPUs (Intel Xeon).", "Together these used 11 vCPU-minutes."]}}